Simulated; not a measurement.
{"material": "amorphous SiO₂/largely crystalline HfO₂ with an oxide layer of 75% Ti and 25% Lu", "family": "dipole layers between amorphous silica and largely crystalline hafnia", "design": {"dopant": "Ti", "codopant": "Lu", "share": 25}, "added_cations_1e14_per_cm2": {"Lu": 1.81, "Ti": 5.44}, "method": "Learned potentials made this structure. NEP89 quenched the two films, and PET-MAD relaxed them, and then, with every mass set to 25 u, melted the middle of the stack at 5000 K, held it at 3200 K for 4.5 ps, cooled it to 1400 K in 9 ps and then to 100 K, and relaxed it. r²SCAN at 500 eV (PAW, Γ point, dipole correction) then relaxed it for up to 12 steps, towards 0.12 eV/Å. Atoms tagged 0 stayed where the potentials put them, and those tagged 2 moved as one body. The undoped stacks' and crystalline oxides' values were calculated beforehand in the DFT code, with the same PAW files. A threshold shift is the vacuum step of a blank, which is the same stack with a layer of HfO₂, less this stack's.", "check_against_measurements": "This method missed its check: for six elements, differences between mean shifts were 0.32 V off, where 0.25 was allowed and predicting no change gives 0.44. That supports a large change's direction, and not its size. The other quantities are unchecked. No measured shift was compared for Lu. Measured with Ti alone, in other stacks: about +0.25 V for 1 nm of its oxide (Maeng et al., Applied Physics Letters 96, 082905, 2010).", "limits": "There is no silicon channel, gate metal or fixed charge, and the layer was put at the interface by hand. The potentials have no explicit long-range electrostatics. PET-MAD's energies favour large dipoles more than r²SCAN's do, so it probably exaggerates differences between layers. The slab's free faces can set its gap. The melt's height is fixed by an assumed volume for each oxide, which the added thickness mostly repeats.", "note": "This is one small glass. Its step scatters from glass to glass by 0.6 to 1.2 V, depending on the layer, so only the mean of many is a prediction. A state's shares are as the DFT code divides it among the atoms, and another division would give other shares.", "zero_of_the_shifts": "The blank only adds HfO₂ to HfO₂, which should shift nothing, yet its vacuum step lies 0.26 ± 0.05 V from that of the stack with no layer, for an unknown cause. So the zero of these shifts is unsure by about that much, and those from the blank were mostly more negative than the measured ones. This layer's mean shift is negative from the blank and positive from the stack with no layer, so the calculation doesn't show which way it moves a threshold.", "threshold_shift_of_all_cells_V": {"mean": -0.099, "standard_error": 0.064, "cells": 126, "mean_from_the_stack_with_no_layer": 0.167}, "r2SCAN": {"vacuum_step_hafnia_less_silica_eV": -1.315, "slab_gap_eV": 2.748, "highest_filled_state_shares": {"O": 0.91, "Si": 0.0, "Hf": 0.05, "Lu": 0.03, "Ti": 0.0}, "lowest_empty_state_shares": {"O": 0.19, "Si": 0.01, "Hf": 0.01, "Lu": 0.0, "Ti": 0.79}, "threshold_shift_V": -0.462, "largest_force_left_eV_per_angstrom": 0.188, "dopants": {"Lu": {"effective_coordination_number": 5.06, "oxygen_bond_angstrom": 2.21, "share_of_its_oxygens_on_Si": 0.36, "share_of_its_oxygens_on_Hf": 0.82}, "Ti": {"effective_coordination_number": 4.57, "oxygen_bond_angstrom": 1.883, "share_of_its_oxygens_on_Si": 0.57, "share_of_its_oxygens_on_Hf": 0.35}}, "Si_O_Si_bridges": 40, "oxygens_on_one_Si": 16, "O_O_bonds": 0}, "structure_from_the_learned_potentials": {"cell_angstrom": [10.5, 10.5, 29.0], "elements": "O O Si O Si Si Si O O O O Si O O O O O O O Si O Si O Si O Si Si O O Si O Si O O O O O Si O O Si O Si Si O O Si O O O O Si Si O O O Si O Si O O O O O O O O Si O Si Si O O O O O Hf O O Hf Hf Hf O O Hf O O O O O Hf O O Hf Hf Hf Hf O O O O O Hf O Hf O O O Hf O O O O O O O Hf Hf Hf Hf Hf O Hf Hf O O O O O O Hf O O Hf O O O Hf O O Hf O O O O Lu O O Lu O O Ti O Ti O Ti Ti O O O O O O O Ti O Ti", "tags": "10101110010010010110101010010010010000111011101000000100111001110110001011212111111121122221121212111121122121122222111111212111111121111221111111111111111111111111111", "positions_angstrom": [[3.546, 1.423, 10.023], [4.858, 1.587, 7.597], [5.053, 6.94, 9.462], [4.294, 5.002, 6.675], [0.218, 2.556, 11.745], [6.715, 1.437, 11.222], [4.354, 9.179, 15.422], [9.667, 4.363, 6.079], [8.791, 8.791, 8.223], [0.201, 0.921, 11.77], [9.619, 6.216, 7.743], [8.195, 3.984, 6.7], [4.283, 6.084, 10.574], [8.882, 0.385, 5.128], [7.023, 5.058, 6.344], [9.855, 3.028, 10.435], [2.601, 3.229, 5.864], [6.343, 0.115, 10.353], [8.081, 1.05, 12.075], [2.325, 1.642, 5.964], [1.794, 2.919, 11.737], [7.65, 1.052, 5.974], [4.242, 8.723, 13.884], [9.894, 7.629, 8.479], [6.649, 9.248, 12.628], [5.708, 5.776, 6.932], [1.197, 8.036, 6.203], [0.066, 5.672, 11.981], [0.794, 8.129, 7.801], [0.125, 5.529, 6.649], [6.026, 8.018, 10.189], [8.999, 10.402, 8.228], [2.305, 1.253, 7.567], [5.895, 9.562, 15.686], [0.942, 1.291, 5.222], [7.701, 0.554, 7.526], [5.988, 5.991, 8.52], [3.509, 1.893, 8.474], [9.364, 9.238, 12.151], [8.228, 6.881, 12.281], [4.437, 5.222, 11.921], [0.524, 9.231, 5.351], [7.233, 6.011, 13.306], [5.846, 9.288, 11.206], [10.07, 4.028, 15.387], [8.339, 3.732, 8.297], [8.983, 3.53, 14.286], [3.242, 3.494, 8.484], [4.696, 9.592, 7.04], [5.389, 7.23, 6.27], [7.774, 2.646, 5.921], [4.857, 0.524, 6.339], [4.173, 8.086, 6.948], [8.364, 5.12, 10.505], [3.883, 7.493, 8.442], [3.593, 0.827, 5.355], [8.433, 3.627, 9.896], [8.035, 4.686, 13.687], [9.303, 6.257, 11.167], [1.544, 5.079, 7.309], [6.196, 0.616, 5.44], [5.558, 1.567, 12.367], [5.818, 5.637, 12.663], [9.849, 7.312, 10.07], [0.556, 6.672, 5.582], [9.178, 0.258, 9.797], [7.139, 2.75, 10.374], [10.387, 0.167, 5.708], [2.803, 8.039, 6.087], [2.924, 4.26, 7.079], [9.323, 0.157, 11.417], [10.269, 0.291, 7.318], [3.489, 0.048, 15.781], [8.374, 1.096, 21.082], [6.01, 4.581, 22.048], [10.032, 2.632, 18.109], [1.736, 6.327, 23.025], [4.991, 6.376, 20.455], [2.815, 0.994, 19.208], [1.382, 6.242, 19.315], [6.898, 2.745, 17.028], [1.485, 9.701, 19.193], [5.202, 3.049, 17.94], [8.401, 8.069, 21.072], [9.421, 1.079, 22.803], [7.544, 9.817, 19.469], [2.437, 9.784, 21.131], [6.009, 1.08, 22.055], [8.207, 2.828, 23.15], [3.065, 8.079, 22.986], [6.898, 6.333, 21.43], [0.288, 0.831, 15.686], [5.509, 1.934, 15.712], [1.736, 9.824, 23.028], [3.96, 8.103, 21.133], [6.899, 2.83, 21.43], [0.67, 2.718, 16.316], [8.205, 6.323, 23.145], [7.647, 2.796, 19.297], [8.304, 10.122, 14.679], [5.224, 5.555, 16.775], [9.904, 9.873, 18.355], [9.422, 4.579, 22.79], [5.759, 7.823, 18.044], [6.414, 9.681, 17.72], [3.061, 1.077, 22.976], [10.484, 2.821, 22.087], [3.193, 5.054, 19.232], [6.899, 9.831, 21.433], [8.402, 4.528, 21.048], [2.458, 6.369, 21.186], [8.204, 9.825, 23.156], [10.483, 6.326, 22.089], [10.483, 9.825, 22.098], [6.008, 8.081, 22.057], [0.696, 4.574, 23.863], [4.005, 4.605, 21.098], [3.975, 1.06, 21.081], [4.154, 6.532, 18.017], [8.908, 4.618, 19.015], [3.945, 1.831, 17.106], [0.37, 0.937, 19.908], [9.421, 8.079, 22.799], [9.032, 7.986, 19.108], [3.063, 4.581, 22.975], [2.992, 8.079, 19.223], [2.142, 2.957, 17.69], [4.947, 9.827, 20.62], [1.895, 7.903, 12.093], [4.384, 3.656, 11.559], [1.342, 2.62, 19.475], [7.665, 6.301, 19.402], [0.695, 1.079, 23.872], [8.921, 1.054, 19.104], [7.895, 4.528, 17.212], [2.803, 0.687, 12.962], [2.5, 2.884, 21.135], [1.735, 2.826, 23.023], [0.694, 8.073, 23.87], [2.405, 2.285, 15.34], [9.637, 9.584, 16.188], [9.957, 6.309, 18.358], [0.439, 4.466, 19.755], [4.937, 2.824, 20.643], [7.807, 0.854, 17.32], [6.604, 0.843, 14.217], [7.192, 7.039, 14.553], [9.708, 8.137, 14.831], [7.058, 6.477, 16.71], [1.061, 8.903, 17.011], [2.076, 6.375, 17.364], [2.984, 9.228, 12.686], [9.936, 2.984, 13.092], [1.848, 7.617, 15.982], [8.222, 8.381, 17.194], [2.013, 0.539, 14.682], [1.553, 6.327, 12.872], [0.461, 8.069, 19.864], [3.706, 7.951, 16.282], [1.784, 9.252, 14.444], [4.938, 0.334, 17.984], [1.352, 6.501, 14.638], [7.956, 2.474, 14.976], [4.226, 9.398, 11.384], [8.399, 8.61, 13.613], [3.149, 5.489, 12.839], [3.478, 2.114, 11.69]]}, "structure_after_r2SCAN": {"cell_angstrom": [10.5, 10.5, 29.0], "elements": "O O Si O Si Si Si O O O O Si O O O O O O O Si O Si O Si O Si Si O O Si O Si O O O O O Si O O Si O Si Si O O Si O O O O Si Si O O O Si O Si O O O O O O O O Si O Si Si O O O O O Hf O O Hf Hf Hf O O Hf O O O O O Hf O O Hf Hf Hf Hf O O O O O Hf O Hf O O O Hf O O O O O O O Hf Hf Hf Hf Hf O Hf Hf O O O O O O Hf O O Hf O O O Hf O O Hf O O O O Lu O O Lu O O Ti O Ti O Ti Ti O O O O O O O Ti O Ti", "tags": "10101110010010010110101010010010010000111011101000000100111001110110001011212111111121122221121212111121122121122222111111212111111121111221111111111111111111111111111", "positions_angstrom": [[3.543, 1.461, 10.026], [4.858, 1.587, 7.597], [5.04, 6.928, 9.452], [4.294, 5.002, 6.675], [0.17, 2.67, 11.718], [6.681, 1.449, 11.152], [4.022, 9.409, 15.277], [9.667, 4.363, 6.079], [8.791, 8.791, 8.223], [0.177, 1.028, 11.796], [9.619, 6.216, 7.743], [8.195, 3.984, 6.7], [4.212, 6.089, 10.532], [8.882, 0.385, 5.128], [7.023, 5.058, 6.344], [9.795, 3.079, 10.41], [2.601, 3.229, 5.864], [6.365, 0.112, 10.287], [8.042, 1.099, 12.024], [2.325, 1.642, 5.964], [1.74, 3.059, 11.656], [7.65, 1.052, 5.974], [4.088, 8.926, 13.741], [9.894, 7.629, 8.479], [6.644, 9.226, 12.551], [5.708, 5.776, 6.932], [1.197, 8.036, 6.203], [0.037, 5.653, 11.897], [0.794, 8.129, 7.801], [0.125, 5.529, 6.649], [6.026, 7.997, 10.167], [8.999, 10.402, 8.228], [2.305, 1.253, 7.567], [5.572, 9.768, 15.592], [0.942, 1.291, 5.222], [7.701, 0.554, 7.526], [5.988, 5.991, 8.52], [3.509, 1.893, 8.474], [9.382, 9.332, 12.2], [8.251, 6.979, 12.229], [4.389, 5.34, 11.942], [0.524, 9.231, 5.351], [7.188, 6.16, 13.212], [5.832, 9.296, 11.133], [9.818, 4.333, 15.25], [8.339, 3.732, 8.297], [8.814, 3.675, 14.157], [3.242, 3.494, 8.484], [4.696, 9.592, 7.04], [5.389, 7.23, 6.27], [7.774, 2.646, 5.921], [4.857, 0.524, 6.339], [4.173, 8.086, 6.948], [8.295, 5.179, 10.468], [3.883, 7.493, 8.442], [3.593, 0.827, 5.355], [8.372, 3.674, 9.888], [7.839, 4.724, 13.435], [9.277, 6.282, 11.126], [1.544, 5.079, 7.309], [6.196, 0.616, 5.44], [5.501, 1.57, 12.263], [5.731, 5.935, 12.618], [9.855, 7.348, 10.065], [0.556, 6.672, 5.582], [9.208, 0.268, 9.795], [7.079, 2.788, 10.336], [10.387, 0.167, 5.708], [2.803, 8.039, 6.087], [2.924, 4.26, 7.079], [9.317, 0.235, 11.417], [10.269, 0.291, 7.318], [3.239, 0.334, 15.61], [7.997, 1.398, 20.901], [5.634, 4.86, 21.855], [9.756, 2.834, 17.873], [1.359, 6.606, 22.832], [4.622, 6.649, 20.37], [2.506, 1.257, 18.96], [1.024, 6.537, 19.1], [6.619, 2.944, 16.877], [1.174, 9.971, 18.999], [4.881, 3.515, 17.577], [8.007, 8.314, 20.894], [9.044, 1.358, 22.61], [7.222, 10.098, 19.323], [2.108, 10.087, 20.954], [5.633, 1.359, 21.862], [7.83, 3.107, 22.956], [2.689, 8.358, 22.793], [6.522, 6.612, 21.237], [0.036, 1.101, 15.446], [5.29, 2.168, 15.497], [1.36, 10.103, 22.835], [3.597, 8.375, 20.944], [6.523, 3.109, 21.237], [0.426, 2.976, 16.099], [7.828, 6.602, 22.952], [7.31, 3.02, 19.046], [8.101, 10.209, 14.582], [4.848, 6.0, 16.402], [9.569, 10.104, 18.31], [9.046, 4.858, 22.597], [5.299, 8.135, 17.9], [6.097, 9.931, 17.603], [2.685, 1.356, 22.783], [10.108, 3.1, 21.893], [2.841, 5.42, 18.958], [6.523, 10.11, 21.24], [8.03, 4.782, 20.837], [2.085, 6.622, 20.991], [7.828, 10.104, 22.962], [10.107, 6.605, 21.896], [10.107, 10.104, 21.905], [5.632, 8.36, 21.864], [0.32, 4.853, 23.669], [3.627, 4.906, 20.885], [3.618, 1.338, 20.882], [3.676, 6.891, 17.614], [8.56, 4.889, 18.817], [3.682, 2.171, 16.893], [0.051, 1.248, 19.759], [9.045, 8.358, 22.605], [8.686, 8.247, 18.97], [2.687, 4.86, 22.781], [2.63, 8.357, 19.043], [1.87, 3.253, 17.465], [4.597, 10.102, 20.399], [1.842, 8.015, 11.915], [4.411, 3.754, 11.67], [1.032, 2.9, 19.24], [7.265, 6.552, 19.172], [0.319, 1.358, 23.679], [8.625, 1.328, 18.96], [7.549, 4.757, 17.017], [2.757, 0.842, 12.825], [2.137, 3.162, 20.93], [1.358, 3.105, 22.83], [0.318, 8.352, 23.677], [2.153, 2.534, 15.098], [9.366, 10.007, 16.223], [9.564, 6.583, 18.188], [0.083, 4.722, 19.519], [4.581, 3.113, 20.409], [7.652, 1.0, 17.092], [6.425, 0.986, 14.158], [7.271, 7.158, 14.488], [9.778, 8.428, 15.04], [6.726, 6.743, 16.653], [0.87, 9.475, 16.92], [1.541, 6.796, 17.121], [2.89, 9.384, 12.49], [9.871, 3.082, 13.064], [1.198, 8.023, 15.692], [7.866, 8.672, 17.086], [1.787, 0.785, 14.475], [1.521, 6.433, 12.709], [0.118, 8.328, 19.7], [3.199, 8.272, 16.066], [1.591, 9.488, 14.208], [4.879, 0.884, 17.862], [1.168, 6.715, 14.406], [7.818, 2.609, 14.866], [4.212, 9.447, 11.257], [8.331, 8.73, 13.589], [3.117, 5.609, 12.87], [3.427, 2.248, 11.652]]}, "run_times": ["melt and quench of 2 cells with the learned potential PET-MAD, 64 runs (167 atoms): 2,076 to 5,847 s each on 4 vCPUs (AMD EPYC, Intel Xeon).", "r²SCAN relaxation, 128 runs (167 atoms): 122 to 1,165 s each on 16 vCPUs (AMD EPYC, Intel Xeon).", "HSE06 single point, 4 runs (167 atoms): 754 to 1,381 s each on 16 vCPUs (Intel Xeon)."]}